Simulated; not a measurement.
{"formula": "Zr5FePb3", "space_group": "P6_3/mcm", "property": "magnetic ordering temperature, exchange couplings and magnons", "method": {"name": "r²SCAN linear response, with a classical Monte Carlo", "program": "The DFT code and UppASD 6.0.2"}, "notes": ["The spins are turned slightly, with all the electrons free to relax, and the energy is mapped on E = −Σ J e·e over pairs of unit vectors, so a positive J favours parallel spins.", "The response is on a k-mesh of 324 points, with 192 empty bands and a smearing of 0.1 eV.", "The Curie–Weiss temperature is much rougher than an ordering temperature, and can have the wrong sign where couplings compete.", "A coupling's neighbours are the number of such pairs that an atom of its first site has, on average.", "An element's sites are numbered as they come in the structure.", "The values leave out spin–orbit coupling.", "The remaining notes are on the crystal's structure and ground state.", "r²SCAN puts the magnetic metals Cr, Fe and Co too low in energy beside many of their compounds, so one that has been made can seem unstable, most of all where that element is among its competing phases.", "r²SCAN can give a metal moments that are too large, or that the real one lacks, and can choose the wrong order."], "caution": "Some of these results are doubtful; see the notes after them.", "values": {"curie_temperature_K": 280, "mean_field_temperature_K": 530, "curie_weiss_temperature_K": 530, "model_keeps_the_order": true, "magnon_bandwidth_meV": 215, "mean_spins_within_spheres_μB": {"Fe": 2.35}, "chief_couplings": [{"pair": "Fe–Fe", "distance_Å": 2.96, "neighbours": 2, "J_meV": 51.3}, {"pair": "Fe–Fe", "distance_Å": 5.92, "neighbours": 2, "J_meV": 3.0}, {"pair": "Fe–Fe", "distance_Å": 8.78, "neighbours": 6, "J_meV": 1.2}, {"pair": "Fe–Fe", "distance_Å": 8.87, "neighbours": 2, "J_meV": 6.6}, {"pair": "Fe–Fe", "distance_Å": 9.27, "neighbours": 12, "J_meV": 1.4}]}, "structure": {"cell": {"a": 8.783, "c": 5.917}, "sites": [["Zr", "4d", "1/3", "2/3", 0], ["Zr", "6g", 0.2528, 0, 0.25], ["Fe", "2b", 0, 0, 0], ["Pb", "6g", 0.6108, 0, 0.25]], "relaxed_in": "r²SCAN", "starting_structure": "a calculated one from the Open Quantum Materials Database"}, "ground_state": {"method": "r²SCAN", "program": "dft", "energy_above_hull_meV_per_atom": 9, "magnetic_order": "ferromagnetic"}, "notes_on_the_results": {"notes": ["In this calculation it is a metal. The moment on Zr2 (0.26 μB) counts as induced, and not as a spin.", "All of one atom's couplings add up to: Fe +137 meV. The model fades them out between 7 and 14 Å, and each sum is of the faded ones, though the chief couplings are given whole.", "In the model this order is stable against every small turn, so no spiral, canting or other order lies lower.", "The magnons are from linear spin-wave theory without anisotropy, and the stiffness D of ħω = Dq² is 921 meV Å², the geometric mean of three principal values that run from 640 to 1900. That is an exchange stiffness A of 2.0 pJ/m. The stiffness is for the crystal's own net moment, which is 0.45 times the sum of the model's spins. With the two so far apart, neither stiffness is given as a value. The higher magnons would be broadened by the electrons' spin flips."]}, "run_times": {"this_property": ["r²SCAN single point (18 atoms, 45 k-points, spin-polarised, light settings): 17 s on 4 vCPUs (AMD EPYC).", "r²SCAN single point with exchange couplings (18 atoms, 324 k-points, spin-polarised): 23 min on 16 vCPUs (AMD EPYC).", "UppASD, classical Heisenberg Monte Carlo temperature scan with the model's ground state and spin waves (2 spins and 50 couplings per cell, supercells of some thousands of spins): 22 s on 16 vCPUs (AMD EPYC).", "Together these used 6.3 vCPU-hours."]}}